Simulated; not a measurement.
{"formula": "AuIn2Te", "space_group": "Pmn2_1", "property": "Mössbauer parameters", "of": {"nucleus": "197Au"}, "method": {"name": "r²SCAN+rVV10", "program": "dft", "known_error": "Those of linear gold(I) were 11 to 38% too small, and those of square-planar gold(III) up to 1.9 mm/s off, most of all where the measured one is near zero."}, "notes": ["Spin–orbit coupling is left out, which can move the gradients at and beside Au, In and Te. In our tests it moved some heavy elements' by next to nothing, and Bi's in Bi₂Se₃ by over half.", "The line was fitted to shifts from −1.47 to +2.45 mm/s, so one outside that range may be further off."], "structure": {"cell": {"a": 4.358, "b": 9.898, "c": 5.039}, "sites": [["Au", "2a", 0, 0.154, 0], ["In", "2a", 0, 0.0236, 0.496], ["In", "2a", 0, 0.3583, 0.6365], ["Te", "2a", 0, 0.6518, 0.7399]], "relaxed_in": "r²SCAN+rVV10", "starting_structure": "a calculated one from the Alexandria database"}, "values": {"sites": {"Au": {"isomer_shift_mm_per_s": null, "quadrupole_splitting_mm_per_s": -2.13, "Vzz_1e21_V_per_m2": -20.1, "asymmetry": 0.04, "Vzz_axis": "towards a neighbouring In"}}}, "ground_state": {"method": "r²SCAN+rVV10", "program": "dft", "energy_above_hull_meV_per_atom": 107, "magnetic_order": "none"}, "notes_on_the_results": {"notes": ["The parameters are for atoms at rest. Velocities are for the γ ray of 77.3 keV. The splitting has the sign of eQVzz, for the ground level's tabulated quadrupole moment Q of +547 mb (Stone, IAEA, INDC(NDS)-0833, 2021).", "At Au the isomer shift comes out as +3.61 mm/s.", "By Löwdin's projections in the DFT code, Au's d orbitals hold 9.65 electrons, and dxy + dx²−y² − (dxz + dyz)/2 − dz² is +0.05, with z along the axis of Vzz. These counts move charge from anions to cations, so they compare only between sites with like neighbours, and to about 0.03 electron. A positive imbalance makes Vzz more positive, but uneven p orbitals, which aren't counted, often outweigh it.", "The isomer shift is against a source in Pt, from the density at the nucleus by a straight line that is fitted to the measured shifts of 12 sites. It misses those by nearly a fifth of their range, so the shift isn't given as a value."]}, "run_times": {"this_property": ["r²SCAN+rVV10 single point with electric field gradients (8 atoms, 1,792 k-points): 2.5 min on 4 vCPUs (Intel Xeon).", "r²SCAN+rVV10 single point with electric field gradients on a coarser k-mesh as a check (8 atoms, 880 k-points): 1.8 min on 4 vCPUs (Intel Xeon).", "r²SCAN+rVV10 single point (8 atoms, 432 k-points): 42 s on 16 vCPUs (Intel Xeon).", "Together these used 28 vCPU-minutes."]}}